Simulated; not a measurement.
{"material": "amorphous As₄₂Ge₂₃Te₃₅", "family": "selector and phase-change alloys", "design": {"base": "As", "second": "Ge", "second_percent": 23, "third": "Te", "third_percent": 35, "fourth": null, "fourth_percent": 0}, "nominal_atomic_percent": {"As": 42.0, "Ge": 23.0, "Te": 35.0}, "method": "One cell of this glass, which learned potentials quenched from the melt and DFT then relaxed. One cell's values scatter about the glass's. The melts were cooled under a load, which was chosen to bring six trial glasses near their measured densities. So fast a quench leaves more disorder than a real glass has, and the composition may really crystallise or unmix. VASP then calculated the cells in r²SCAN+rVV10 at one k-point, without spin. A cell counts as relaxed if no force is over 0.15 eV/Å. A learned potential proposes how the ions follow a strain or a field, and directions in which it slides are pinned. That can leave one cell's modulus a fifth too high. The moduli are Voigt's averages, an upper bound. Neighbours are counted within 0.4 Å of the sum of their covalent radii but not across four-membered rings, and their means are over the atoms. The mean bond length averages each kind of bond's median. The formation energy is from the elements' crystals and molecules, whose runs had their own cutoff and k-meshes, with no correction. The electrons' responses are plain r²SCAN's. The spectrum is of independent electrons on a finer mesh, with the empty bands raised by HSE06's shift. Tauc's line is fitted where α is 100,000 to 400,000 per cm. The index is at 1550 nm, from that spectrum alone. The index leaves out the defects' absorption, below the Tauc gap or under 0.25 eV in r²SCAN. A nearly gapless cell's index can be a fifth from the others'.", "check_against_measurements": {"summary": "Against measurements on chalcogenide films and glasses, this method's mean error, and its root-mean-square error in a change, were: density 3% low and 4% (32 cases, and 1 with no value); Young's modulus 14% low and 20% (32 cases); index 7% high and 11% (18 cases); dielectric constant κ 4% high and 24% (8 cases, and 2 with no value); Tauc gap 22% low and 29% (27 cases). Over amorphous materials of all sorts, they were 1% high and 2% for 50 bond lengths, and 1% high and 13% for 53 coordination numbers. Between like materials the Tauc gap did no better than predicting no change. There were too few cases to judge dielectric constant κ. No formation energy or thermal conductivity was compared.", "properties": {"density": {"bar": "met", "least_change_taken_as_resolved": "10%"}, "Young's modulus": {"bar": "missed, with an error in a change of 20%, against a bar of 13% and 44% for predicting no change", "least_change_taken_as_resolved": "22%"}, "refractive index": {"bar": "missed, with an error in a change of 11%, against a bar of 3.5% and 22% for predicting no change", "least_change_taken_as_resolved": "13%"}, "mean bond length": {"bar": "missed, with an error in a change of 2.7% among films, against a bar of 2% and 22% for predicting no change", "least_change_taken_as_resolved": "4%"}, "mean coordination number": {"bar": "missed, with an error in a change of 13% (15% among films), against a bar of 10% and 69% for predicting no change", "least_change_taken_as_resolved": "17%"}}, "failed": {"Tauc gap, between like materials": "an error in a change of 29%, against a bar of 9% and 24% for predicting no change"}}, "atoms_in_the_cell": {"As": 42, "Ge": 23, "Te": 35}, "density_g_per_cm3": 5.152, "youngs_modulus_gpa": 23.363, "mean_coordination": 2.88, "mean_bond_length_angstrom": 2.565, "formation_energy_ev_per_atom": 0.091, "refractive_index": 4.191, "tauc_gap_ev": 0.6, "bulk_modulus_gpa": 19.424, "shear_modulus_gpa": 8.989, "hse06_gap_between_levels_at_gamma_ev": 0.361, "failures": ["It gave no response to a field. Its gap in r²SCAN is under 0.25 eV, which is too narrow for a finite field."], "structure_from_the_learned_potential": {"cubic_cell_side_angstrom": 14.413, "positions_angstrom": {"As": [[6.639, 8.105, 5.804], [14.157, 5.728, 7.089], [10.849, 1.636, 0.162], [2.872, 12.772, 11.774], [14.091, 13.169, 9.962], [8.615, 0.544, 14.284], [4.8, 13.993, 12.732], [3.332, 2.988, 13.48], [8.755, 12.596, 0.714], [1.126, 0.122, 11.385], [6.132, 11.235, 3.849], [4.801, 9.254, 4.632], [3.332, 5.194, 12.388], [13.767, 2.785, 12.066], [6.618, 13.426, 11.109], [14.318, 3.406, 4.334], [8.547, 10.586, 3.93], [7.484, 9.367, 9.304], [9.633, 10.582, 11.107], [12.605, 4.105, 5.978], [8.839, 0.457, 8.922], [9.102, 12.402, 8.942], [0.794, 4.824, 1.137], [13.658, 11.249, 11.509], [8.291, 1.542, 5.586], [10.088, 7.417, 4.983], [5.26, 11.946, 9.659], [7.59, 11.423, 12.337], [6.884, 5.948, 9.11], [10.7, 2.625, 2.468], [1.897, 8.466, 6.929], [1.506, 12.19, 8.625], [5.929, 10.012, 11.105], [9.302, 12.821, 3.122], [7.049, 11.425, 7.979], [0.119, 11.957, 6.579], [11.975, 5.56, 10.398], [12.259, 4.626, 12.73], [13.311, 8.528, 1.178], [6.942, 0.414, 7.328], [3.605, 10.24, 6.601], [2.112, 10.505, 3.139]], "Ge": [[5.689, 4.554, 7.473], [3.348, 11.974, 1.554], [5.56, 5.958, 5.302], [0.895, 2.976, 13.927], [4.254, 1.683, 11.549], [13.319, 0.467, 12.968], [11.366, 12.098, 11.947], [14.047, 14.3, 6.011], [2.208, 11.756, 5.288], [5.94, 7.962, 8.117], [10.223, 0.366, 6.871], [12.989, 1.866, 2.936], [1.057, 9.777, 8.927], [11.92, 5.879, 4.393], [7.559, 0.041, 3.738], [1.812, 6.446, 14.03], [9.045, 5.726, 7.948], [4.678, 5.869, 1.38], [3.513, 7.632, 8.574], [5.086, 0.111, 4.07], [1.91, 4.605, 6.352], [11.069, 9.549, 0.481], [5.702, 2.229, 8.442]], "Te": [[5.732, 10.968, 1.27], [9.907, 3.505, 13.023], [13.941, 7.611, 4.243], [8.757, 4.809, 5.569], [14.165, 10.954, 2.042], [14.275, 7.96, 13.15], [5.696, 5.602, 13.411], [3.238, 7.999, 1.071], [10.216, 3.889, 9.375], [3.541, 0.092, 2.013], [5.303, 2.595, 4.635], [10.263, 8.475, 12.666], [12.614, 13.885, 3.901], [3.294, 1.305, 9.135], [11.227, 5.15, 1.968], [2.981, 6.493, 4.798], [11.392, 12.23, 0.212], [11.971, 9.505, 4.624], [3.06, 3.916, 2.175], [6.716, 5.831, 2.931], [8.812, 9.074, 1.753], [10.525, 12.163, 6.745], [3.304, 5.015, 8.677], [12.575, 1.2, 7.7], [14.253, 4.61, 9.499], [6.516, 2.814, 10.886], [3.867, 13.603, 6.163], [10.993, 0.122, 11.341], [12.969, 9.535, 9.655], [7.288, 1.753, 1.786], [0.307, 0.963, 1.144], [10.544, 7.817, 7.516], [2.627, 8.713, 10.766], [1.505, 1.672, 5.526], [1.858, 11.548, 13.863]]}}, "structure_relaxed_by_dft": {"cubic_cell_side_angstrom": 14.41, "positions_angstrom": {"As": [[6.665, 8.111, 5.824], [14.124, 5.795, 7.097], [10.84, 1.714, 0.127], [3.133, 12.496, 11.802], [14.139, 13.091, 10.06], [8.75, 0.361, 14.129], [4.845, 13.94, 12.845], [3.333, 2.976, 13.492], [8.941, 12.514, 0.817], [1.284, 14.186, 11.656], [6.121, 11.213, 3.833], [4.813, 9.202, 4.611], [3.313, 5.148, 12.316], [13.718, 2.746, 12.007], [6.829, 13.531, 11.316], [14.249, 3.552, 4.297], [8.584, 10.64, 4.048], [7.326, 9.508, 9.351], [9.505, 10.66, 11.157], [12.548, 4.128, 6.019], [8.868, 0.582, 8.609], [9.083, 12.551, 9.026], [0.743, 4.87, 1.072], [13.575, 11.18, 11.537], [7.856, 1.688, 5.294], [9.959, 7.356, 5.05], [5.403, 12.39, 9.585], [7.523, 11.367, 12.485], [6.817, 5.887, 9.14], [10.724, 2.582, 2.499], [1.916, 8.502, 6.911], [1.57, 12.136, 8.718], [5.715, 10.35, 11.034], [9.427, 12.878, 3.232], [7.099, 11.547, 7.934], [0.192, 12.061, 6.671], [11.93, 5.59, 10.364], [12.305, 4.652, 12.698], [13.486, 8.422, 1.156], [6.955, 0.309, 7.121], [3.687, 10.241, 6.603], [2.138, 10.402, 3.209]], "Ge": [[5.787, 4.408, 7.424], [3.332, 11.884, 1.563], [5.664, 5.923, 5.332], [0.87, 2.964, 13.88], [4.11, 1.586, 11.573], [12.882, 0.631, 13.094], [11.29, 12.134, 11.936], [14.182, 0.06, 6.182], [2.235, 11.766, 5.312], [5.933, 7.943, 8.133], [10.441, 0.329, 6.577], [13.051, 1.86, 2.972], [1.107, 9.716, 8.97], [11.878, 5.937, 4.396], [7.543, 0.044, 3.481], [1.838, 6.448, 13.949], [9.016, 5.756, 8.056], [4.726, 5.896, 1.312], [3.519, 7.572, 8.519], [5.1, 14.298, 3.932], [1.892, 4.718, 6.398], [11.247, 9.471, 0.481], [5.237, 1.951, 8.024]], "Te": [[5.799, 11.043, 1.231], [9.906, 3.56, 12.982], [13.721, 7.803, 4.198], [8.788, 4.876, 5.605], [14.179, 10.861, 2.163], [14.285, 7.9, 12.996], [5.695, 5.601, 13.315], [3.307, 8.053, 0.95], [10.215, 3.837, 9.405], [3.308, 0.006, 2.091], [5.43, 2.477, 4.397], [10.356, 8.537, 12.627], [12.851, 13.875, 3.992], [2.387, 1.133, 9.665], [11.089, 5.122, 1.992], [3.039, 6.451, 4.773], [11.538, 12.197, 0.224], [11.925, 9.725, 5.189], [2.987, 4.055, 2.199], [6.755, 5.828, 2.897], [9.04, 9.123, 1.883], [10.965, 12.141, 7.246], [3.364, 4.886, 8.604], [12.647, 1.33, 7.819], [14.254, 4.69, 9.499], [6.296, 2.414, 10.471], [3.851, 13.688, 6.124], [10.896, 0.177, 11.257], [13.018, 9.463, 9.64], [7.211, 1.632, 1.424], [0.276, 0.981, 1.113], [10.581, 7.852, 7.526], [2.688, 8.621, 10.755], [1.613, 1.928, 5.465], [1.818, 11.48, 13.874]]}}, "run_times": ["melt and quench on a learned NEP in LAMMPS, and an anneal on PET-MAD-S 1.6, 6 runs (100 atoms): 1,188 to 1,292 s each on 4 vCPUs (AMD EPYC).", "r²SCAN+rVV10 relaxation in VASP, 6 runs (100 atoms): 421 to 1,160 s each on 16 vCPUs (AMD EPYC, Intel Xeon).", "r²SCAN response to a field in VASP, 3 runs (100 atoms): 1,868 to 2,933 s each on 16 vCPUs (AMD EPYC).", "r²SCAN+rVV10 force constants in VASP, 3 runs (100 atoms): 409 to 647 s each on 16 vCPUs (AMD EPYC).", "r²SCAN+rVV10 elastic constants in VASP, 6 runs (100 atoms): 567 to 1,071 s each on 16 vCPUs (AMD EPYC, Intel Xeon).", "HSE06 levels in VASP, 4 runs (100 atoms): 185 to 255 s each on 16 vCPUs (AMD EPYC).", "r²SCAN optical spectrum in VASP, 4 runs (100 atoms): 339 to 591 s each on 16 vCPUs (AMD EPYC, Intel Xeon).", "r²SCAN response to a field in VASP, with no result: 65 s on 16 vCPUs (Intel Xeon)."]}